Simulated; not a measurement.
{"material": "amorphous Al₀.₈Y₀.₂O₁.₂₉N₀.₁₄ on 4H-SiC", "family": "amorphous insulators on GaN and silicon carbide", "design": {"channel": "4H-SiC", "host": "Al", "guest": "Y", "share": 0.2, "nitrogen": 0.1}, "what": "one cell of amorphous Al₀.₈Y₀.₂O₁.₂₉N₀.₁₄", "formula": "Al39Y10N7O63", "method": "Quenched from the melt with the learned potential PET-MAD, which also gave the vibrations, and relaxed with its cell in r²SCAN (our DFT code). The gap with vibrations is from one snapshot, so its difference from the gap at rest is noisy. A gap is at Γ. It passes over one filled level for every 20 anions, and up to as many empty ones that are spread over fewer than ten atoms. Our DFT code is version 0.2.0, and VASP is version 6.6.1, in our patched build r10. PET-MAD gives forces in two ways, as the gradient of its energy and by a quicker direct prediction, which needn't agree with it. This cell was quenched with the gradient, and the glasses in the method's own check against measurements with the direct forces. The optical permittivity is from r²SCAN in VASP.", "check_against_measurements": {"summary": "Barriers for holes were compared with 18 photoemission values from three groups, mostly of simple oxides on GaN. A change of insulator within one group's values was 0.63 eV off, against 1.03 eV for predicting no change, but among the metal oxides alone it was hardly better than predicting no change. Barriers for electrons failed the same check (1.6 eV off, no better than no change), and oxynitrides, the interface's own dipole and the other properties are unchecked.", "properties": {"barrier for holes": {"bar": "missed, with an error in a change of 0.63 eV, where 0.5 was allowed and predicting no change gives 1.03", "least_change_taken_as_resolved": "0.65 eV"}}, "failed": {"barrier for electrons": "an error in a change of 1.63 eV, against a bar of 0.50 and 1.60 for predicting no change"}}, "known_limit": "Against 12 measured cases on GaN and SiC, ten of this method's conduction edges were within about 0.8 eV, as often high as low. MgO's was about 3 eV too low, and that of an oxide of Al and Ti 1.5 eV too high. So a change in the barrier for electrons between insulators was no better than predicting none.", "caveats": ["By our own rule, a cell is partly crystallised if its cations' strongest Bragg peak is over half a perfect crystal's. Glassy ones have 0.15 to 0.4 of it, and some lie between.", "The hybrid's gaps of these glasses can miss those of real films by about 2 eV either way. Silica's is 9.9 eV against a measured 8.9 (Afanas'ev and Stesmans, 2000), and MgO's barriers on GaN are 2.3 eV for holes and 0.1 for electrons, against a measured 1.2 and 2.8 (Supardan and colleagues, 2019)."], "quench_ps": 13.8, "partly_crystallised": false, "density_g_cm3": 3.552, "optical_permittivity_zz": 3.116, "gap_ev": {"r2scan": 4.022, "hse06": 4.968, "dielectric_dependent_pbe0": 6.364, "dielectric_dependent_pbe0_with_vibrations": 6.178}, "cations": {"Al": {"anions_around": 4.308, "median_bond_angstrom": 1.81}, "Y": {"anions_around": 6.9, "median_bond_angstrom": 2.331}}, "largest_force_left_ev_angstrom": 0.04, "structure_from_learned_potential": {"lattice_angstrom": [[11.246, 0.0, 0.0], [0.0, 11.246, 0.0], [0.0, 0.0, 11.246]], "sites_fractional": [["Y", 0.6026, 0.1501, 0.8607], ["Al", 0.9214, 0.1265, 0.2022], ["Al", 0.9491, 0.0219, 0.4821], ["Al", 0.7624, 0.7399, 0.9691], ["Y", 0.1092, 0.9067, 0.7146], ["O", 0.9145, 0.4674, 0.1475], ["O", 0.7714, 0.0851, 0.794], ["O", 0.0063, 0.9261, 0.8763], ["O", 0.523, 0.1303, 0.6815], ["Al", 0.7786, 0.7318, 0.269], ["O", 0.0915, 0.7102, 0.7776], ["Al", 0.8246, 0.61, 0.7404], ["O", 0.5048, 0.6863, 0.5544], ["N", 0.9535, 0.4045, 0.414], ["Al", 0.5791, 0.5147, 0.1705], ["Al", 0.4666, 0.2268, 0.5754], ["O", 0.2781, 0.6958, 0.1941], ["Al", 0.5761, 0.5912, 0.4375], ["O", 0.5896, 0.3413, 0.8063], ["Al", 0.3749, 0.7292, 0.6356], ["O", 0.1789, 0.2515, 0.6769], ["O", 0.9081, 0.8685, 0.4627], ["O", 0.6358, 0.4952, 0.5461], ["O", 0.4283, 0.5754, 0.3619], ["O", 0.1789, 0.2351, 0.4037], ["O", 0.2855, 0.6208, 0.954], ["Al", 0.1535, 0.6386, 0.6499], ["O", 0.4455, 0.7102, 0.775], ["Al", 0.4948, 0.0186, 0.2833], ["N", 0.0796, 0.7366, 0.0551], ["O", 0.6829, 0.4761, 0.0588], ["O", 0.2512, 0.0347, 0.757], ["Al", 0.4449, 0.6616, 0.924], ["O", 0.8711, 0.6517, 0.894], ["O", 0.7671, 0.8601, 0.8679], ["O", 0.9673, 0.1288, 0.3633], ["O", 0.8074, 0.2398, 0.1428], ["O", 0.2139, 0.915, 0.0193], ["Al", 0.0274, 0.6589, 0.9173], ["Al", 0.1976, 0.1621, 0.5479], ["O", 0.113, 0.4694, 0.6471], ["O", 0.5047, 0.9377, 0.1515], ["Y", 0.974, 0.3534, 0.8007], ["Al", 0.2063, 0.4867, 0.9399], ["Al", 0.0551, 0.9063, 0.0281], ["Y", 0.5987, 0.8336, 0.7679], ["Al", 0.775, 0.7926, 0.5273], ["Al", 0.2285, 0.1882, 0.8196], ["Y", 0.297, 0.4704, 0.2527], ["O", 0.2251, 0.7817, 0.6005], ["O", 0.5401, 0.6729, 0.1823], ["O", 0.5703, 0.2415, 0.031], ["O", 0.3627, 0.1766, 0.8999], ["Al", 0.8162, 0.3835, 0.0731], ["O", 0.222, 0.396, 0.0672], ["O", 0.8737, 0.2603, 0.6547], ["Al", 0.9976, 0.4949, 0.5447], ["Al", 0.4136, 0.7039, 0.2748], ["O", 0.2767, 0.3968, 0.8319], ["O", 0.9303, 0.9989, 0.6645], ["O", 0.6205, 0.4455, 0.3089], ["O", 0.3035, 0.576, 0.6541], ["Al", 0.6928, 0.0806, 0.377], ["Al", 0.5479, 0.8387, 0.4837], ["O", 0.4233, 0.8214, 0.3728], ["Al", 0.4057, 0.0233, 0.6967], ["Al", 0.6662, 0.1659, 0.1273], ["N", 0.5872, 0.161, 0.2697], ["O", 0.0592, 0.505, 0.9015], ["O", 0.1084, 0.2258, 0.9194], ["O", 0.4852, 0.975, 0.8387], ["Y", 0.2645, 0.9091, 0.4386], ["O", 0.3862, 0.3069, 0.3281], ["Y", 0.4226, 0.3492, 0.9774], ["O", 0.2688, 0.174, 0.1362], ["Al", 0.2929, 0.1869, 0.2911], ["Al", 0.8224, 0.117, 0.6532], ["N", 0.9278, 0.6748, 0.2958], ["Y", 0.5119, 0.5077, 0.6977], ["Y", 0.3761, 0.0082, 0.0087], ["O", 0.7922, 0.0949, 0.5013], ["O", 0.7861, 0.0327, 0.2591], ["Al", 0.5438, 0.3047, 0.3343], ["O", 0.6633, 0.8778, 0.5924], ["Al", 0.9631, 0.5135, 0.2815], ["Al", 0.1021, 0.6963, 0.2179], ["O", 0.0423, 0.2475, 0.1917], ["Al", 0.5652, 0.8022, 0.091], ["N", 0.9537, 0.0001, 0.1058], ["Al", 0.033, 0.2709, 0.351], ["O", 0.6045, 0.727, 0.9514], ["O", 0.1273, 0.8052, 0.3419], ["O", 0.695, 0.0438, 0.0325], ["O", 0.0459, 0.6442, 0.5265], ["Al", 0.665, 0.4512, 0.8958], ["O", 0.4246, 0.8902, 0.6068], ["O", 0.5825, 0.9744, 0.4047], ["Al", 0.0021, 0.7493, 0.4176], ["O", 0.4432, 0.4548, 0.1364], ["O", 0.6853, 0.5645, 0.7853], ["O", 0.3438, 0.0439, 0.3183], ["O", 0.4099, 0.7919, 0.0146], ["Al", 0.8675, 0.9633, 0.8188], ["O", 0.5007, 0.5159, 0.9067], ["O", 0.8172, 0.3745, 0.9133], ["Al", 0.1482, 0.254, 0.0731], ["O", 0.5897, 0.2618, 0.4824], ["O", 0.3466, 0.1176, 0.5509], ["Al", 0.7964, 0.9563, 0.1173], ["O", 0.8368, 0.7291, 0.6501], ["O", 0.1119, 0.0265, 0.5276], ["O", 0.1182, 0.5446, 0.2703], ["Al", 0.2584, 0.4104, 0.6754], ["O", 0.3946, 0.3593, 0.6151], ["Y", 0.7658, 0.3627, 0.5244], ["Al", 0.2536, 0.7541, 0.0426], ["N", 0.6819, 0.7246, 0.4021], ["O", 0.8847, 0.4889, 0.6566], ["N", 0.7421, 0.8001, 0.1237]]}, "structure_after_r2scan": {"lattice_angstrom": [[11.287, 0.108, -0.164], [0.108, 11.314, 0.004], [-0.164, 0.004, 11.16]], "sites_fractional": [["Y", 0.6051, 0.1481, 0.8636], ["Al", 0.923, 0.1245, 0.2015], ["Al", 0.9477, 0.0241, 0.4825], ["Al", 0.7624, 0.742, 0.9684], ["Y", 0.11, 0.908, 0.7161], ["O", 0.918, 0.4622, 0.1473], ["O", 0.7731, 0.0869, 0.7922], ["O", 0.0041, 0.9233, 0.8742], ["O", 0.522, 0.1295, 0.6839], ["Al", 0.7778, 0.7309, 0.2704], ["O", 0.0952, 0.7119, 0.7773], ["Al", 0.8219, 0.6097, 0.7405], ["O", 0.5079, 0.6936, 0.5616], ["N", 0.956, 0.4079, 0.4121], ["Al", 0.5828, 0.5091, 0.1755], ["Al", 0.4651, 0.2266, 0.5761], ["O", 0.2811, 0.6935, 0.1966], ["Al", 0.5798, 0.6039, 0.4487], ["O", 0.5869, 0.3414, 0.8105], ["Al", 0.3727, 0.7302, 0.6353], ["O", 0.1777, 0.2535, 0.6741], ["O", 0.9078, 0.8704, 0.4629], ["O", 0.6348, 0.4967, 0.5482], ["O", 0.4421, 0.5755, 0.3628], ["O", 0.1788, 0.2331, 0.4016], ["O", 0.2848, 0.6185, 0.9555], ["Al", 0.1545, 0.6404, 0.6485], ["O", 0.4379, 0.7145, 0.7783], ["Al", 0.4928, 0.0172, 0.2819], ["N", 0.081, 0.7364, 0.0545], ["O", 0.6834, 0.4732, 0.0615], ["O", 0.2499, 0.037, 0.7571], ["Al", 0.4424, 0.6604, 0.9253], ["O", 0.8712, 0.6541, 0.8944], ["O", 0.7645, 0.8622, 0.8673], ["O", 0.9641, 0.1342, 0.3648], ["O", 0.8066, 0.2371, 0.1469], ["O", 0.2138, 0.9116, 0.0174], ["Al", 0.0282, 0.661, 0.9141], ["Al", 0.196, 0.1614, 0.547], ["O", 0.1148, 0.4739, 0.6464], ["O", 0.5049, 0.9366, 0.15], ["Y", 0.9684, 0.3549, 0.8008], ["Al", 0.2052, 0.4865, 0.9403], ["Al", 0.0553, 0.9047, 0.0278], ["Y", 0.5927, 0.8319, 0.7685], ["Al", 0.7773, 0.7975, 0.5308], ["Al", 0.2265, 0.1904, 0.8185], ["Y", 0.3014, 0.4731, 0.2534], ["O", 0.2239, 0.7841, 0.5989], ["O", 0.5476, 0.6701, 0.1846], ["O", 0.5704, 0.2397, 0.0335], ["O", 0.361, 0.1788, 0.9006], ["Al", 0.8163, 0.3797, 0.0768], ["O", 0.2226, 0.3945, 0.0688], ["O", 0.8669, 0.2642, 0.6501], ["Al", 0.9956, 0.4986, 0.5449], ["Al", 0.42, 0.7029, 0.2735], ["O", 0.2769, 0.3994, 0.8318], ["O", 0.9308, 0.0031, 0.662], ["O", 0.6314, 0.425, 0.3045], ["O", 0.3053, 0.5776, 0.648], ["Al", 0.6933, 0.0733, 0.3741], ["Al", 0.5448, 0.8445, 0.4895], ["O", 0.4233, 0.8196, 0.3736], ["Al", 0.4038, 0.0268, 0.6968], ["Al", 0.6669, 0.1624, 0.1308], ["N", 0.5853, 0.1554, 0.2703], ["O", 0.058, 0.5066, 0.8992], ["O", 0.1071, 0.229, 0.9161], ["O", 0.4826, 0.975, 0.84], ["Y", 0.2633, 0.9091, 0.4363], ["O", 0.3845, 0.3047, 0.3253], ["Y", 0.4258, 0.3507, 0.9757], ["O", 0.2661, 0.1688, 0.1346], ["Al", 0.2908, 0.1857, 0.2904], ["Al", 0.8198, 0.1216, 0.6514], ["N", 0.9288, 0.6753, 0.2919], ["Y", 0.5096, 0.5037, 0.6979], ["Y", 0.3725, 0.0079, 0.0056], ["O", 0.7912, 0.0931, 0.4988], ["O", 0.7876, 0.0301, 0.2584], ["Al", 0.5424, 0.2985, 0.3339], ["O", 0.664, 0.8798, 0.5965], ["Al", 0.9678, 0.5154, 0.2799], ["Al", 0.1028, 0.696, 0.2174], ["O", 0.0429, 0.2438, 0.189], ["Al", 0.5667, 0.8001, 0.0911], ["N", 0.9547, 0.9968, 0.1074], ["Al", 0.0317, 0.2734, 0.3483], ["O", 0.6047, 0.7278, 0.9499], ["O", 0.1263, 0.8045, 0.3413], ["O", 0.6958, 0.044, 0.032], ["O", 0.0441, 0.6465, 0.5256], ["Al", 0.6652, 0.4516, 0.8977], ["O", 0.4228, 0.8931, 0.6058], ["O", 0.5834, 0.9709, 0.4038], ["Al", 0.0017, 0.7519, 0.4153], ["O", 0.445, 0.4572, 0.1367], ["O", 0.6854, 0.563, 0.7858], ["O", 0.3442, 0.0433, 0.3198], ["O", 0.4097, 0.7866, 0.0193], ["Al", 0.8647, 0.9604, 0.8139], ["O", 0.5018, 0.5176, 0.9059], ["O", 0.8166, 0.3727, 0.9156], ["Al", 0.1479, 0.255, 0.0719], ["O", 0.5857, 0.2631, 0.4862], ["O", 0.3452, 0.1184, 0.5529], ["Al", 0.7986, 0.954, 0.1164], ["O", 0.8392, 0.7305, 0.6541], ["O", 0.1116, 0.0271, 0.5268], ["O", 0.1221, 0.5453, 0.2694], ["Al", 0.2571, 0.4099, 0.6745], ["O", 0.3915, 0.3585, 0.6147], ["Y", 0.7624, 0.3666, 0.5096], ["Al", 0.2537, 0.752, 0.0435], ["N", 0.687, 0.7239, 0.4061], ["O", 0.8851, 0.4914, 0.6561], ["N", 0.7425, 0.8005, 0.1241]]}, "run_times": ["r²SCAN and HSE06 on the channel's crystal in our DFT code (8 atoms): 8 s on 16 vCPUs (Intel Xeon).", "melt and quench of the insulator on the channel with PET-MAD, 10 runs (289 atoms): 666 to 1,833 s each on 16 vCPUs (AMD EPYC, Intel Xeon).", "r²SCAN relaxation of the stack in our DFT code, 10 runs (385 atoms): 175 to 347 s each on 16 vCPUs (Intel Xeon).", "melt, quench and vibrations of the glass with PET-MAD, on its energy's gradient, 6 runs (119 atoms): 2,764 to 5,544 s each on 4 vCPUs (AMD EPYC, Intel Xeon).", "r²SCAN relaxation of the glass in our DFT code, 6 runs (119 atoms): 81 to 229 s each on 16 vCPUs (AMD EPYC, Intel Xeon).", "levels of the glass in our DFT code, once with HSE06 and twice with dielectric-dependent PBE0, 6 runs (119 atoms): 150 to 513 s each on 16 vCPUs (AMD EPYC, Intel Xeon)."]}